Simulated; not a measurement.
{"series": "Re on W's site in different crystals", "what_changes": "the host, in order of its band gap", "about": "These values are gathered from the members' own records, and the series may have further members that aren't given here. A pair of members is compared in the methods that have both. The methods disagree on it if two put it in opposite orders, each by more than any stated margin, and it's otherwise too close to tell if one is within that margin. Signs are counted likewise. A percentage is null where the mean size is within the margin. Agreement between methods doesn't show that they're right.", "quantities": [{"quantity": "the donor level, at which it stops being positive, in eV below the conduction-band bottom", "methods_and_checks": ["Each member is one guest atom in a supercell at one k-point, corrected for the cell's size, and usually by a larger cell in r²SCAN, which in narrow gaps has four. With VASP its structures were searched for in PBEsol and relaxed in r²SCAN, with rVV10 where that is named. The hybrids HSE06 and DD-RSH-CAM, in our DFT code, start mainly from those and from each other's, and r²SCAN's levels are set against HSE06's band edges, so the three aren't independent. Spin–orbit coupling is left out. Where an element has several sites, members may be on different ones. A value that isn't settled is left out, and the members' own records have further doubts. On 104 measured levels r²SCAN was 14% of the gap off on average, which passed our mark. It missed on 3d metals on a site and in Ge. On 105 measured levels HSE06 was 13% of the gap off on average, which passed our mark. It missed on 3d metals on a site, on interstitials and in Ge. On 98 measured levels DD-RSH-CAM was 16% of the gap off on average, which passed our mark. It missed on 3d metals on a site, on interstitials, in Ge, on single acceptors, on interstitial hydrogen and on 3d metals. The tests of the method as it's run here weren't blind: the calculation, and our rules for which values count, were refined after results on those cases had been seen, though nothing was fitted to them. In earlier blind tests against measurement, all three passed our mark on hydrogen and missed it on single donors, and r²SCAN passed it on 3d metals and missed it on single acceptors. A level in the gap is never negative, so the tally of signs says nothing here."], "members": [{"member": "WSe2 (P6_3/mmc)", "r²SCAN+rVV10": 0.38, "HSE06": 0.44, "DD-RSH-CAM": 0.44}, {"member": "WS2 (P6_3/mmc)", "r²SCAN+rVV10": 0.44, "HSE06": 0.55, "DD-RSH-CAM": 0.55}, {"member": "WO3 (P2_1/c)", "note": "It isn't settled in r²SCAN.", "HSE06": 0.59, "DD-RSH-CAM": 0.98}], "agreement": {"margin": 0.05, "all methods": {"on_each_member's_sign": {"agree": 3, "disagree": 0}, "on_each_pair's_order": {"agree": 2, "disagree": 0, "too_close_to_tell": 1}}, "DD-RSH-CAM against HSE06": {"on_each_member's_sign": {"agree": 3, "disagree": 0}, "on_each_pair's_order": {"agree": 2, "disagree": 0, "too_close_to_tell": 1}, "mean_difference": 0.13, "mean_absolute_difference_as_percent_of_the_mean_size": 24.7, "mean_absolute_difference_in_changes_between_members_as_percent_of_their_mean_size": 260.0}, "r²SCAN+rVV10 against HSE06": {"on_each_member's_sign": {"agree": 2, "disagree": 0}, "on_each_pair's_order": {"agree": 1, "disagree": 0}, "mean_difference": -0.085, "mean_absolute_difference_as_percent_of_the_mean_size": 17.2, "mean_absolute_difference_in_changes_between_members_as_percent_of_their_mean_size": 45.5}}}, {"quantity": "the acceptor level, at which it turns negative, in eV above the valence-band top", "methods_and_checks": ["Each member is one guest atom in a supercell at one k-point, corrected for the cell's size, and usually by a larger cell in r²SCAN, which in narrow gaps has four. With VASP its structures were searched for in PBEsol and relaxed in r²SCAN, with rVV10 where that is named. The hybrids HSE06 and DD-RSH-CAM, in our DFT code, start mainly from those and from each other's, and r²SCAN's levels are set against HSE06's band edges, so the three aren't independent. Spin–orbit coupling is left out. Where an element has several sites, members may be on different ones. A value that isn't settled is left out, and the members' own records have further doubts. On 104 measured levels r²SCAN was 14% of the gap off on average, which passed our mark. It missed on 3d metals on a site and in Ge. On 105 measured levels HSE06 was 13% of the gap off on average, which passed our mark. It missed on 3d metals on a site, on interstitials and in Ge. On 98 measured levels DD-RSH-CAM was 16% of the gap off on average, which passed our mark. It missed on 3d metals on a site, on interstitials, in Ge, on single acceptors, on interstitial hydrogen and on 3d metals. The tests of the method as it's run here weren't blind: the calculation, and our rules for which values count, were refined after results on those cases had been seen, though nothing was fitted to them. In earlier blind tests against measurement, all three passed our mark on hydrogen and missed it on single donors, and r²SCAN passed it on 3d metals and missed it on single acceptors. A level in the gap is never negative, so the tally of signs says nothing here."], "members": [{"member": "WSe2 (P6_3/mmc)", "r²SCAN+rVV10": 1.39, "HSE06": 1.35, "DD-RSH-CAM": 1.38}, {"member": "WS2 (P6_3/mmc)", "r²SCAN+rVV10": 1.47, "HSE06": 1.37, "DD-RSH-CAM": 1.43}, {"member": "WO3 (P2_1/c)", "note": "None is counted, though there may be one, in r²SCAN.", "HSE06": 2.68, "DD-RSH-CAM": 3.15}], "agreement": {"margin": 0.05, "all methods": {"on_each_member's_sign": {"agree": 3, "disagree": 0}, "on_each_pair's_order": {"agree": 2, "disagree": 0, "too_close_to_tell": 1}}, "DD-RSH-CAM against HSE06": {"on_each_member's_sign": {"agree": 3, "disagree": 0}, "on_each_pair's_order": {"agree": 2, "disagree": 0, "too_close_to_tell": 1}, "mean_difference": 0.187, "mean_absolute_difference_as_percent_of_the_mean_size": 10.4, "mean_absolute_difference_in_changes_between_members_as_percent_of_their_mean_size": 33.1}, "r²SCAN+rVV10 against HSE06": {"on_each_member's_sign": {"agree": 2, "disagree": 0}, "on_each_pair's_order": {"agree": 0, "disagree": 0, "too_close_to_tell": 1}, "mean_difference": 0.07, "mean_absolute_difference_as_percent_of_the_mean_size": 5.1, "mean_absolute_difference_in_changes_between_members_as_percent_of_their_mean_size": null}}}, {"quantity": "formation energy from the elements at 0 K, with the Fermi level in mid-gap, in eV", "methods_and_checks": ["The guest comes from its element at 0 K, and any atom that it replaces returns to its own, so no compound limits their chemical potentials. The Fermi level is in the middle of HSE06's gap, and each method has its own lowest charge there. The elements have r²SCAN's structures and magnetic orders in each method, but for weak moments and moves worth under 0.05 eV, and any change that r²SCAN found in a larger supercell is added in each. Unless it's noted otherwise, the r²SCAN and rev-vdW-DF2 values are VASP's, shifted by our DFT code's difference from it on single points in r²SCAN. The HSE06 value comes from the same code and supercells as its levels, with no dispersion forces. The rev-vdW-DF2 value comes from single points in VASP on r²SCAN's structures and spins, at each charge within 0.5 eV of the lowest in r²SCAN. HSE06's and rev-vdW-DF2's formation energies haven't been checked against measurements."], "members": [{"member": "WSe2 (P6_3/mmc)", "note": "HSE06's value rests on elemental Re and W, and a hybrid is poorly suited to a metal with partly filled d bands.", "r²SCAN+rVV10": 1.18, "HSE06": 1.16, "rev-vdW-DF2": 1.13}, {"member": "WS2 (P6_3/mmc)", "note": "HSE06's value rests on elemental Re and W, and a hybrid is poorly suited to a metal with partly filled d bands.", "r²SCAN+rVV10": 1.55, "HSE06": 1.57, "rev-vdW-DF2": 1.54}, {"member": "WO3 (P2_1/c)", "note": "HSE06's value rests on elemental Re and W, and a hybrid is poorly suited to a metal with partly filled d bands. The shift of VASP's values is 0.30 eV downwards.", "r²SCAN": 1.7, "HSE06": 1.87, "rev-vdW-DF2": 1.53}], "agreement": {"margin": 0.1, "all methods": {"on_each_member's_sign": {"agree": 3, "disagree": 0}, "on_each_pair's_order": {"agree": 2, "disagree": 0, "too_close_to_tell": 1}}, "rev-vdW-DF2 against HSE06": {"on_each_member's_sign": {"agree": 3, "disagree": 0}, "on_each_pair's_order": {"agree": 2, "disagree": 0, "too_close_to_tell": 1}, "mean_difference": -0.133, "mean_absolute_difference_as_percent_of_the_mean_size": 8.7, "mean_absolute_difference_in_changes_between_members_as_percent_of_their_mean_size": 43.7}, "r²SCAN+rVV10 against HSE06": {"on_each_member's_sign": {"agree": 2, "disagree": 0}, "on_each_pair's_order": {"agree": 1, "disagree": 0}, "mean_difference": 0.0, "mean_absolute_difference_as_percent_of_the_mean_size": 1.5, "mean_absolute_difference_in_changes_between_members_as_percent_of_their_mean_size": 9.8}}}]}